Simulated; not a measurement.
{"material": "amorphous SiO₂/largely crystalline HfO₂ with an oxide layer of 75% Ta and 25% Sn", "family": "dipole layers between amorphous silica and largely crystalline hafnia", "design": {"dopant": "Ta", "codopant": "Sn", "share": 25}, "added_cations_1e14_per_cm2": {"Sn": 1.81, "Ta": 5.44}, "method": "Learned potentials made this structure. NEP89 quenched the two films, and PET-MAD relaxed them, and then, with every mass set to 25 u, melted the middle of the stack at 5000 K, held it at 3200 K for 4.5 ps, cooled it to 1400 K in 9 ps and then to 100 K, and relaxed it. r²SCAN at 500 eV (PAW, Γ point, dipole correction) then relaxed it for up to 12 steps, towards 0.12 eV/Å. Atoms tagged 0 stayed where the potentials put them, and those tagged 2 moved as one body. The undoped stacks' and crystalline oxides' values were calculated beforehand in the DFT code, with the same PAW files. A threshold shift is the vacuum step of a blank, which is the same stack with a layer of HfO₂, less this stack's.", "check_against_measurements": "This method missed its check: for six elements, differences between mean shifts were 0.32 V off, where 0.25 was allowed and predicting no change gives 0.44. That supports a large change's direction, and not its size. The other quantities are unchecked. No measured shift was compared for Sn.", "limits": "There is no silicon channel, gate metal or fixed charge, and the layer was put at the interface by hand. The potentials have no explicit long-range electrostatics. PET-MAD's energies favour large dipoles more than r²SCAN's do, so it probably exaggerates differences between layers. The slab's free faces can set its gap. The melt's height is fixed by an assumed volume for each oxide, which the added thickness mostly repeats.", "note": "This is one small glass. Its step scatters from glass to glass by 0.6 to 1.2 V, depending on the layer, so only the mean of many is a prediction. A state's shares are as the DFT code divides it among the atoms, and another division would give other shares.", "zero_of_the_shifts": "The blank only adds HfO₂ to HfO₂, which should shift nothing, yet its vacuum step lies 0.26 ± 0.05 V from that of the stack with no layer, for an unknown cause. So the zero of these shifts is unsure by about that much, and those from the blank were mostly more negative than the measured ones. This layer's mean shift is negative from the blank and positive from the stack with no layer, so the calculation doesn't show which way it moves a threshold.", "threshold_shift_of_all_cells_V": {"mean": -0.155, "standard_error": 0.073, "cells": 118, "mean_from_the_stack_with_no_layer": 0.145}, "r2SCAN": {"vacuum_step_hafnia_less_silica_eV": -0.007, "slab_gap_eV": 0.678, "highest_filled_state_shares": {"O": 0.95, "Si": 0.0, "Hf": 0.05, "Ta": 0.0, "Sn": 0.0}, "lowest_empty_state_shares": {"O": 0.52, "Si": 0.05, "Hf": 0.01, "Ta": 0.0, "Sn": 0.42}, "threshold_shift_V": -1.6, "largest_force_left_eV_per_angstrom": 0.843, "dopants": {"Sn": {"effective_coordination_number": 4.42, "oxygen_bond_angstrom": 2.014, "share_of_its_oxygens_on_Si": 0.6, "share_of_its_oxygens_on_Hf": 0.5}, "Ta": {"effective_coordination_number": 5.01, "oxygen_bond_angstrom": 1.934, "share_of_its_oxygens_on_Si": 0.12, "share_of_its_oxygens_on_Hf": 0.76}}, "Si_O_Si_bridges": 45, "oxygens_on_one_Si": 7, "O_O_bonds": 0}, "structure_from_the_learned_potentials": {"cell_angstrom": [10.5, 10.5, 30.0], "elements": "O O O Si O Si O Si O O O Si Si O Si O Si O O Si O O O Si Si O O O Si Si O Si O Si O Si O Si O Si O O Si O Si O O O O Si O O O O O O O O O O Si O Si O Si O O O O O Si O Hf Hf O Hf O O O O O O Hf O Hf Hf O Hf O Hf O O O O O Hf Hf Hf O O Hf O Hf O O O O Hf Hf O O O Hf O O O Hf O O Hf O O O Hf O O O O O O Hf O Hf O O O Hf O O Hf O O Hf O O O O O O O Ta Sn Sn O O O Ta O O O Ta O O O Ta O Ta O O Ta O", "tags": "111010011010001111101001000000111001010101100100101101010011110010001110222112122122121111221112111212121121212122121122212221212111212212121221111111111111111111111111111", "positions_angstrom": [[2.72, 5.812, 10.19], [4.079, 2.179, 11.89], [4.306, 0.386, 9.942], [3.048, 6.274, 8.682], [6.039, 6.335, 10.282], [3.704, 4.766, 6.217], [3.866, 1.414, 7.728], [4.248, 0.58, 11.552], [8.127, 9.58, 11.554], [5.513, 8.206, 5.602], [7.027, 5.46, 12.594], [8.765, 9.824, 6.535], [5.03, 0.634, 8.544], [2.208, 0.648, 5.778], [1.818, 9.111, 12.139], [5.736, 0.044, 11.998], [5.681, 7.481, 9.192], [9.118, 7.248, 11.009], [8.291, 1.51, 10.148], [8.962, 6.721, 6.726], [4.466, 6.208, 12.306], [8.94, 5.704, 8.006], [10.147, 10.12, 5.691], [2.945, 6.106, 11.782], [7.987, 1.631, 8.522], [7.657, 6.452, 5.756], [0.04, 3.918, 9.163], [5.44, 9.821, 7.653], [5.764, 9.775, 6.046], [8.961, 4.293, 8.802], [3.129, 10.176, 12.281], [6.572, 9.263, 11.47], [0.578, 1.232, 9.417], [3.611, 1.467, 6.127], [2.461, 5.691, 5.614], [5.971, 6.481, 11.89], [8.666, 0.412, 7.725], [8.549, 1.972, 11.7], [1.766, 6.825, 7.861], [0.784, 10.102, 9.359], [6.324, 6.992, 7.8], [8.272, 4.523, 10.215], [2.725, 3.091, 12.075], [6.371, 1.542, 8.594], [6.106, 6.777, 6.194], [8.824, 6.709, 16.353], [8.414, 3.063, 7.872], [5.112, 5.533, 5.791], [1.812, 9.456, 10.414], [1.471, 6.856, 6.252], [6.186, 8.848, 9.924], [9.867, 9.394, 9.68], [4.819, 0.511, 5.451], [2.586, 4.666, 12.473], [8.879, 8.308, 7.131], [1.982, 2.361, 13.304], [3.632, 4.993, 7.838], [3.628, 3.132, 5.805], [2.198, 7.481, 12.15], [10.054, 2.615, 11.498], [9.484, 8.796, 11.13], [6.302, 7.971, 12.402], [1.202, 9.896, 6.197], [1.726, 8.403, 5.717], [6.915, 3.991, 13.4], [1.096, 9.805, 7.801], [4.09, 7.516, 8.881], [7.354, 10.024, 5.718], [8.654, 0.985, 13.024], [1.994, 2.969, 10.646], [0.507, 2.671, 10.144], [10.402, 6.494, 5.984], [4.125, 9.516, 24.115], [9.381, 9.511, 24.128], [5.271, 0.763, 24.549], [3.008, 9.448, 20.396], [9.335, 4.214, 20.42], [0.345, 2.511, 22.731], [0.47, 9.668, 18.082], [5.597, 6.015, 22.73], [5.267, 4.266, 24.545], [3.021, 9.125, 16.52], [4.121, 6.012, 24.115], [8.127, 2.511, 22.544], [4.558, 9.716, 17.865], [1.462, 0.763, 23.013], [6.814, 4.325, 20.862], [9.861, 7.835, 17.699], [3.007, 3.185, 16.089], [8.124, 5.945, 20.319], [0.348, 9.512, 22.732], [8.123, 6.014, 22.544], [1.411, 0.349, 20.81], [6.192, 3.749, 16.706], [4.285, 2.992, 18.681], [1.457, 7.762, 23.009], [6.452, 1.736, 17.196], [7.069, 7.902, 16.228], [7.072, 7.657, 20.817], [2.831, 0.768, 24.488], [2.956, 7.075, 17.031], [0.024, 7.757, 24.543], [2.658, 6.112, 20.275], [5.267, 7.763, 24.546], [4.999, 9.5, 19.997], [7.103, 0.791, 20.893], [8.085, 0.763, 24.506], [0.31, 4.42, 18.987], [4.122, 2.512, 24.117], [7.953, 8.466, 18.05], [2.87, 6.009, 22.526], [1.801, 5.794, 18.421], [1.458, 4.261, 23.01], [2.876, 9.524, 22.528], [1.802, 7.852, 20.936], [5.602, 9.516, 22.736], [8.011, 2.61, 20.45], [4.52, 5.434, 20.169], [2.828, 4.264, 24.484], [9.379, 2.508, 24.127], [0.342, 6.01, 22.727], [6.463, 6.095, 15.585], [8.082, 7.763, 24.501], [6.713, 4.263, 23.027], [0.024, 4.26, 24.545], [3.27, 8.017, 18.929], [2.875, 2.51, 22.527], [6.499, 10.489, 18.201], [2.828, 7.765, 24.478], [9.46, 1.7, 19.35], [7.13, 9.493, 19.929], [0.234, 3.699, 15.289], [9.376, 6.009, 24.126], [7.132, 5.56, 18.555], [8.081, 4.262, 24.5], [8.131, 9.52, 22.545], [8.076, 4.824, 16.362], [0.028, 0.76, 24.548], [9.773, 6.513, 19.225], [6.717, 0.764, 23.03], [5.264, 8.087, 16.991], [5.601, 2.513, 22.737], [6.712, 7.764, 23.027], [9.416, 4.141, 17.611], [4.64, 1.02, 16.792], [6.8, 2.773, 18.881], [1.505, 4.586, 20.775], [7.354, 2.944, 12.239], [1.049, 7.668, 16.495], [1.423, 2.749, 18.521], [10.494, 0.185, 19.562], [4.779, 4.845, 15.594], [9.321, 5.403, 11.77], [1.885, 0.934, 16.419], [9.243, 9.53, 20.139], [5.409, 3.841, 13.974], [1.272, 9.604, 15.719], [4.469, 5.464, 17.588], [9.776, 9.318, 15.823], [7.4, 9.364, 14.89], [5.51, 4.52, 18.891], [8.046, 4.036, 14.544], [3.046, 0.352, 18.816], [1.736, 9.234, 14.016], [8.775, 0.197, 14.756], [7.975, 1.376, 15.944], [2.956, 2.048, 17.741], [3.361, 6.152, 15.333], [0.13, 9.192, 12.224], [1.378, 2.409, 15.066], [0.163, 0.833, 14.811]]}, "structure_after_r2SCAN": {"cell_angstrom": [10.5, 10.5, 30.0], "elements": "O O O Si O Si O Si O O O Si Si O Si O Si O O Si O O O Si Si O O O Si Si O Si O Si O Si O Si O Si O O Si O Si O O O O Si O O O O O O O O O O Si O Si O Si O O O O O Si O Hf Hf O Hf O O O O O O Hf O Hf Hf O Hf O Hf O O O O O Hf Hf Hf O O Hf O Hf O O O O Hf Hf O O O Hf O O O Hf O O Hf O O O Hf O O O O O O Hf O Hf O O O Hf O O Hf O O Hf O O O O O O O Ta Sn Sn O O O Ta O O O Ta O O O Ta O Ta O O Ta O", "tags": "111010011010001111101001000000111001010101100100101101010011110010001110222112122122121111221112111212121121212122121122212221212111212212121221111111111111111111111111111", "positions_angstrom": [[2.668, 5.762, 10.158], [4.168, 2.161, 11.898], [4.381, 0.392, 9.962], [3.048, 6.274, 8.682], [6.024, 6.309, 10.185], [3.704, 4.766, 6.217], [3.866, 1.414, 7.728], [4.419, 0.551, 11.568], [8.201, 8.983, 11.67], [5.513, 8.206, 5.602], [7.001, 5.362, 12.33], [8.765, 9.824, 6.535], [5.03, 0.634, 8.544], [2.208, 0.648, 5.778], [1.991, 9.08, 12.181], [5.946, 0.014, 11.948], [5.678, 7.513, 9.156], [9.721, 6.8, 11.297], [8.38, 1.449, 10.115], [8.962, 6.721, 6.726], [4.455, 5.803, 12.19], [8.94, 5.704, 8.006], [10.147, 10.12, 5.691], [2.912, 5.981, 11.754], [7.987, 1.631, 8.522], [7.657, 6.452, 5.756], [0.04, 3.918, 9.163], [5.44, 9.821, 7.653], [5.764, 9.775, 6.046], [8.961, 4.293, 8.802], [3.368, 10.074, 12.242], [6.614, 9.112, 11.49], [0.441, 1.149, 9.545], [3.611, 1.467, 6.127], [2.461, 5.691, 5.614], [5.843, 6.383, 11.769], [8.666, 0.412, 7.725], [8.617, 1.866, 11.653], [1.766, 6.825, 7.861], [0.783, 10.009, 9.396], [6.324, 6.992, 7.8], [8.194, 4.475, 10.187], [2.746, 2.986, 12.038], [6.371, 1.542, 8.594], [6.106, 6.777, 6.194], [9.383, 6.614, 16.273], [8.414, 3.063, 7.872], [5.112, 5.533, 5.791], [1.874, 9.512, 10.459], [1.471, 6.856, 6.252], [6.254, 8.83, 9.91], [9.956, 9.118, 9.776], [4.819, 0.511, 5.451], [2.408, 4.561, 12.409], [8.879, 8.308, 7.131], [1.984, 2.205, 13.218], [3.632, 4.993, 7.838], [3.628, 3.132, 5.805], [2.393, 7.445, 12.138], [9.977, 2.92, 11.478], [9.681, 8.475, 11.25], [6.036, 7.862, 12.332], [1.202, 9.896, 6.197], [1.726, 8.403, 5.717], [7.014, 3.925, 13.197], [1.096, 9.805, 7.801], [4.09, 7.516, 8.881], [7.354, 10.024, 5.718], [8.956, 0.798, 12.782], [2.029, 2.829, 10.592], [0.523, 2.655, 10.11], [10.402, 6.494, 5.984], [4.674, 9.598, 23.927], [9.93, 9.593, 23.939], [5.82, 0.845, 24.361], [3.552, 9.494, 20.232], [9.882, 4.289, 20.292], [0.894, 2.593, 22.543], [0.939, 9.765, 17.755], [6.146, 6.097, 22.542], [5.816, 4.348, 24.356], [3.421, 9.103, 16.319], [4.67, 6.094, 23.927], [8.676, 2.593, 22.356], [5.043, 9.664, 17.625], [2.011, 0.845, 22.825], [7.368, 4.387, 20.659], [10.297, 7.888, 17.626], [3.066, 3.195, 15.87], [8.685, 6.035, 20.207], [0.897, 9.595, 22.544], [8.672, 6.097, 22.356], [1.946, 0.373, 20.584], [7.088, 3.8, 16.357], [5.042, 2.938, 17.992], [2.006, 7.844, 22.821], [6.721, 1.814, 17.029], [7.583, 7.818, 16.071], [7.622, 7.745, 20.63], [3.38, 0.85, 24.3], [3.378, 7.064, 16.896], [0.574, 7.839, 24.354], [3.237, 6.131, 20.153], [5.816, 7.845, 24.358], [5.529, 9.518, 19.774], [7.656, 0.857, 20.673], [8.634, 0.845, 24.318], [0.877, 4.435, 18.907], [4.671, 2.594, 23.929], [8.385, 8.47, 17.868], [3.419, 6.091, 22.338], [2.362, 5.788, 18.275], [2.008, 4.343, 22.822], [3.425, 9.606, 22.339], [2.378, 7.905, 20.725], [6.152, 9.598, 22.548], [8.58, 2.667, 20.292], [5.002, 5.236, 20.041], [3.377, 4.346, 24.295], [9.928, 2.591, 23.939], [0.891, 6.092, 22.539], [7.15, 6.069, 15.18], [8.631, 7.846, 24.312], [7.262, 4.346, 22.838], [0.573, 4.342, 24.357], [3.832, 8.038, 18.698], [3.424, 2.593, 22.338], [6.941, 10.571, 17.978], [3.377, 7.847, 24.29], [10.077, 1.8, 19.227], [7.628, 9.563, 19.736], [0.218, 3.722, 15.064], [9.926, 6.091, 23.938], [7.609, 5.718, 18.472], [8.63, 4.344, 24.312], [8.68, 9.603, 22.357], [8.976, 4.697, 15.98], [0.578, 0.842, 24.359], [10.338, 6.554, 19.102], [7.266, 0.846, 22.842], [5.753, 8.044, 16.711], [6.15, 2.595, 22.548], [7.261, 7.846, 22.839], [9.942, 4.122, 17.532], [5.018, 0.925, 16.46], [7.351, 2.822, 18.72], [2.054, 4.632, 20.613], [7.345, 2.755, 12.141], [1.461, 7.655, 16.389], [2.027, 2.763, 18.402], [11.067, 0.256, 19.315], [5.476, 5.034, 15.57], [9.074, 5.073, 11.81], [2.273, 0.938, 16.185], [9.803, 9.568, 19.821], [5.704, 3.724, 14.042], [1.631, 9.596, 15.693], [5.09, 5.476, 17.47], [10.061, 9.212, 15.656], [7.713, 9.211, 14.64], [6.18, 4.536, 18.799], [8.6, 4.286, 13.721], [3.543, 0.356, 18.566], [1.94, 9.278, 13.924], [9.056, 0.053, 14.616], [8.169, 1.287, 15.637], [3.443, 2.006, 17.457], [3.924, 6.15, 15.204], [0.268, 9.03, 12.289], [1.504, 2.44, 15.004], [0.339, 0.868, 14.881]]}, "run_times": ["melt and quench of 2 cells with the learned potential PET-MAD, 64 runs (171 atoms): 2,475 to 5,397 s each on 4 vCPUs (AMD EPYC, Intel Xeon).", "r²SCAN relaxation, 128 runs (171 atoms): 139 to 2,448 s each on 16 vCPUs (AMD EPYC, Intel Xeon).", "HSE06 single point, 4 runs (171 atoms): 484 to 1,053 s each on 16 vCPUs (AMD EPYC, Intel Xeon)."]}